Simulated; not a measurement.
{"formula": "LaFe12B6", "space_group": "R-3m", "property": "surface energy and work function", "of": {"face": "(0 2 -2 1)", "terminations": ["2 Fe, with Fe2B at 0.19 Å beneath it as cut", "La, with 2 Fe at 0.68 Å beneath it as cut"]}, "method": {"name": "r²SCAN on a slab", "program": "dft", "known_error": "In our r²SCAN tests on four faces of Fe and Ni, work functions were 0.25 to 1.0 eV too low, and Fe's mean surface energy matched measurement; other magnets' are untested."}, "notes": ["The slab was started in the crystal's magnetic order, and no other was tried at the face.", "The surface stress is rough: in our test on one face of a metal, it went from 0.8 to 1.9 N/m with the mesh and the thickness.", "The moments are sizes, for each element's outermost atoms, however deep those lie. Each is within a sphere whose radius is about 0.4 of its atom's shortest bond, so a change in that bond at the face changes the value by that alone.", "The cut breaks 30.6 Fe–Fe (2.53 to 2.63 Å), 18.0 Fe–B (2.08 to 2.22 Å), 16.2 La–Fe (3.13 to 3.31 Å) and 5.4 La–B (3.07 Å) bonds per nm², for the two new faces together.", "The slab's two sides differ, so its energy and stress are their means, and any pair of numbers is in the order of the terminations.", "The slab is bare and stoichiometric. A learned potential (PET-OMat) chose its cut and starting positions, from which r²SCAN relaxed it, with its middle held. A reconstruction may have been missed, and no other thickness was tried.", "The remaining notes are on the crystal's structure and ground state.", "r²SCAN puts the magnetic metals Cr, Fe and Co too low in energy beside many of their compounds, so one that has been made can seem unstable, most of all where that element is among its competing phases.", "r²SCAN can give a metal moments that are too large, or that the real one lacks, and can choose the wrong order."], "values": {"mean_surface_energy_J_per_m2": 2.19, "work_function_eV": [4.52, 3.18], "mean_tensile_surface_stress_averaged_over_directions_N_per_m": 2.3, "outer_atoms_move_out_from_slab_middle_A": [{"Fe": -0.13}, {"La": -0.05}], "moment_within_spheres_of_topmost_atoms_μB": [{"Fe": 2.7}, {"Fe": 2.71}], "their_moment_within_spheres_in_the_crystal_μB": [{"Fe": 2.57}, {"Fe": 2.57}]}, "structure": {"cell": {"a": 9.696, "c": 7.5}, "sites": [["La", "3a", 0, 0, 0], ["Fe", "18g", 0.3719, 0, 0.5], ["Fe", "18h", 0.0898, 0.9102, 0.3658], ["B", "18h", 0.1517, 0.8483, 0.6163]], "relaxed_in": "r²SCAN", "starting_structure": "a calculated one from the Materials Project", "slab": {"atoms": 57, "thickness_A": 11.0, "surface_cell": {"a": 7.51, "b": 7.51, "gamma": 99.5}}}, "ground_state": {"method": "r²SCAN", "program": "dft", "energy_above_hull_meV_per_atom": 78, "magnetic_order": "ferromagnetic"}, "run_times": {"this_property": ["The learned potential PET-OMat, first guess at the structure, which DFT may not use (19 atoms): 8 s on 4 vCPUs (AMD EPYC).", "The learned potential PET-OMat, screening and relaxations of candidate slabs, 4 runs: from 54 s (at most 96 atoms, 1 face) to 3.6 min (at most 96 atoms, 10 faces) on 16 vCPUs, summing to 8.8 min.", "r²SCAN relaxation in a fixed cell, 4 runs (spin-polarised, cell with vacuum): from 4.0 min (57 atoms, 25 k-points, 6 steps) to 11 min (76 atoms, 20 k-points, 8 steps) on 16 vCPUs, summing to 30 min.", "r²SCAN single point, 8 runs (spin-polarised): from 1.8 min (19 atoms, 972 k-points) to 7.0 min (76 atoms, 48 k-points, cell with vacuum) on 16 vCPUs, summing to 33 min.", "Together these used 19 vCPU-hours.", "These runs were for 4 cuts of its faces together."]}}